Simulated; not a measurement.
{"formula": "SrMg3Rh", "space_group": "P2_1/m", "property": "Bader charges", "method": {"name": "r²SCAN, with Bader's analysis of the density", "program": "our DFT code", "known_error": "In our tests on over 100 crystals, our DFT code's and VASP's mean charges of an element differed by 0.01 e in the median, and by about 0.3 e at most, in perchlorates, where our DFT code's match a calculation with all the electrons."}, "notes": ["Sites are numbered by element in the order of the structure's list, and are given only where an element's atoms differ by 0.05 e or more.", "A Bader charge is not an oxidation state: in a salt it's usually smaller, and in an alloy it also counts how the atoms share the space.", "Our own script averages the atoms' charges, and gives any maximum of the density on a bond between two like atoms of a non-metal or metalloid to those atoms.", "Electrons between the atoms, as in an electride, count as an atom's unless the density has a maximum there."], "structure": {"cell": {"a": 5.864, "b": 6.247, "c": 7.263, "beta": 113.15}, "sites": [["Sr", "2e", 0.0649, 0.25, 0.3774], ["Mg", "2e", 0.0329, 0.25, 0.8645], ["Mg", "4f", 0.4669, 0.5043, 0.2101], ["Rh", "2e", 0.636, 0.25, 0.5335]], "relaxed_in": "r²SCAN", "starting_structure": "a calculated one from the Alexandria database"}, "values": {"mean_charges_e": {"Sr": 1.25, "Mg": 0.68, "Rh": -3.3}, "charges_of_unlike_sites_e": {"Mg1": 0.28, "Mg2": 0.88}, "mean_basin_volumes_Å3": {"Sr": 20.9, "Mg": 18.2, "Rh": 46.7}}, "ground_state": {"method": "r²SCAN", "program": "our DFT code", "energy_above_hull_meV_per_atom": 84, "magnetic_order": "none"}, "run_times": {"this_property": ["Our DFT code, r²SCAN single point with Bader charges (10 atoms, 350 k-points): 8 s on 16 vCPUs (AMD EPYC)."]}}